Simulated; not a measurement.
{"what": "The passage of one Cr atom through monolayer 1H-MoTe₂ with two Te vacancies, one in each face and as close as they can be.", "series": ["Metals through monolayer 1H-MoTe₂ with two Te vacancies, one in each face and as close as they can be (the metal changes)", "Cr through openings in monolayer 1H-MoTe₂ (the opening changes)", "Cr through sheets with two chalcogen vacancies, one in each face and as close as they can be (the sheet changes)"], "method": "Plane-wave PAW DFT in our DFT code, with a smooth cutoff about 480 eV, Gaussian smearing of 0.01 eV, a dipole correction and a search for lower electronic states at each minimum and top. Structures, and every value that names no other method, are from r²SCAN+rVV10 on Γ alone, at its own lattice constant. The values of HSE06+rVV10, rev-vdW-DF2, RPBE are single points at those structures, and not their own minima or saddles. HSE06's rVV10 has our DFT code's own fitted damping. RPBE has no dispersion. Each value under energies includes the change that r²SCAN+rVV10 gave on a Γ-centred 3×3 k-mesh. The periodic cell is neutral, with one guest, and the sheet free-standing, with no substrate, metal film or field. Energies are static, with no zero-point or thermal terms, and with collinear spin and no spin–orbit coupling.", "search": "The learned potential PET-MAD-S 1.6 proposed the structures: it dropped the atom on up to ten spots of each face (or of one, where they're alike) and put it at 16 random places in the sheet, all within 2.6 Å of the defect's middle, and relaxed 12 ways through, of which 3 had their minima relaxed in DFT. The minima and tops given here were then relaxed in r²SCAN+rVV10, with every atom free and the cell fixed, the tops by a climbing elastic band. The atom was also dropped into the widest channel in r²SCAN+rVV10 itself. The path is the lowest over all those hops, which may be joined through copies by symmetry. Hops that looked far lower than the highest weren't climbed. No path was tried on which the atom stays behind in place of one of the sheet's, so a lower route may exist. Bands were split at their relaxed dips, which then count as stops. The landings and the path were chosen on the coarser k-mesh. In choosing the deepest minimum, one more within 0.15 eV of the lowest was also compared on the finer one.", "lab_check": "The barriers are unchecked, as we found no measured one for a metal's passage through a known opening. Against related measurements, mostly on supported sheets or bulk crystals, r²SCAN+rVV10 missed two of our marks. Taking a top under the free atom's energy plus 0.3 eV as passable, it gave 4 of 5 reported outcomes (3 of them inferred with DFT's help), but not the only one that was blocked, Au at bilayer silica. For K on graphene it gave a binding 46% (0.46 eV) stronger, and a height just over 7% lower, than those on graphite, against marks of 25% and 7%. It met our marks on 6 bond lengths in graphene's holes (1.2% off on average; 4 are EXAFS fits of N-doped carbon powders) and on adatoms' sites and magnetism (5 of 6 right, but not Co's site).", "known_errors": "The search can miss a lower path or minimum. A second one, with other random starts and twice the effort, moved 5 of 58 random cases' barriers by over 0.1 eV: one down by 0.4 eV (53%), and four up by 8 to 14%. Another learned potential led DFT to a barrier over 0.1 eV lower in 2 of 27 (by 4 to 5%), and to such a deeper minimum in 1 of 28 (by 7% of its binding). Cells about twice as large moved 10 barriers by 0.05 eV on average (1.5% of their mean, but 45% of the smallest), and their binding energies by up to 7%, though the cases that depend most on the k-mesh weren't among them. In 4 cases VASP, on the same structures, differed by up to 0.02 eV in the barrier (at most 8%) and up to 0.13 eV in the binding energy (29% of that one).", "definitions": "A minimum counts if the guest has pulled none of the sheet's atoms from its place and lies within 3.4 Å of the defect's axis, or else only where no other was found. A landing is the lowest such one that an atom dropped from that side relaxed into, which can lie within the sheet, or at which the proposed paths stopped at over 2.3 Å from the middle on that side, if the way from there has the same top. A barrier is the path's top over that landing, so it leaves out the energy to get away again afterwards. The binding energy is the free atom's and the empty sheet's, less that of the deepest minimum that counts, which needn't lie on the path. A height is over the sheet's middle plane, as that lies about the atom. The solid metal is antiferromagnetic bcc Cr.", "empty_sheet": {"cell": "Mo21Te40", "unstrained_lattice_constant_A": 3.54, "faces_are_alike": true, "widest_straight_channel_radius_to_the_nuclei_A": 1.87, "cell_moment_muB": {"r²SCAN+rVV10": 0.0, "HSE06+rVV10": 0.0, "rev-vdW-DF2": 0.0, "RPBE": 0.0}, "highest_filled_and_lowest_empty_level_from_the_upper_vacuum_eV": {"r²SCAN+rVV10": [-5.1, -4.03], "HSE06+rVV10": [-5.35, -3.89]}, "about": "This is the lowest form that was found from starts near the plain cut. One whose atoms have hopped to other sites could be lower.", "largest_move_as_the_opening_relaxed_A": 0.45}, "free_atom_moment_muB": {"r²SCAN+rVV10": 6.0, "HSE06+rVV10": 6.0, "rev-vdW-DF2": 6.0, "RPBE": 6.0}, "outcome": "In r²SCAN+rVV10 the cell's moment is 4 μB at the upper landing and 2 at the top, so the barrier assumes that the spin changes freely on the way. In r²SCAN+rVV10 the opening holds the atom 1.4 eV more tightly than the perfect sheet does, so getting away costs more than passing.", "energies": {"barrier_from_above_eV": {"r²SCAN+rVV10": 0.85, "HSE06+rVV10": 1.12, "rev-vdW-DF2": 0.62, "RPBE": 0.74}, "binding_energy_eV": {"r²SCAN+rVV10": 2.52, "HSE06+rVV10": 2.66, "rev-vdW-DF2": 2.52, "RPBE": 1.98}, "top_over_the_free_atom_eV": {"r²SCAN+rVV10": -1.67, "HSE06+rVV10": -1.54, "rev-vdW-DF2": -1.91, "RPBE": -1.24}, "deepest_minimum_over_the_solid_metal_eV": {"r²SCAN+rVV10": 1.23}, "top_over_the_solid_metal_eV": {"r²SCAN+rVV10": 2.08}, "deepest_minimum_over_an_adatom_on_the_perfect_sheet_eV": {"r²SCAN+rVV10": -1.39, "HSE06+rVV10": -1.55, "rev-vdW-DF2": -1.42, "RPBE": -1.32}, "top_over_an_adatom_on_the_perfect_sheet_eV": {"r²SCAN+rVV10": -0.54, "HSE06+rVV10": -0.43, "rev-vdW-DF2": -0.81, "RPBE": -0.59}}, "agreement": {"barrier_from_above": "The 4 functionals span 0.50 eV (59% of r²SCAN+rVV10's value), and agree on the sign.", "binding_energy": "The 4 functionals span 0.68 eV (27% of r²SCAN+rVV10's value), and agree on the sign.", "top_over_the_free_atom": "The 4 functionals span 0.67 eV (40% of r²SCAN+rVV10's value), and agree on the sign."}, "rates": {"about": "log₁₀ of the passages a second of an atom at the upper landing, by Arrhenius's law with an assumed, and not calculated, attempt frequency of 10¹³ per second. It leaves out getting away on the far side, and the atom's leaving by easier ways.", "at_100_C": {"r²SCAN+rVV10": 1.5, "HSE06+rVV10": -2.1, "rev-vdW-DF2": 4.6, "RPBE": 3.0, "spread_in_decades": 6.8}, "at_400_C": {"r²SCAN+rVV10": 6.6, "HSE06+rVV10": 4.6, "rev-vdW-DF2": 8.4, "RPBE": 7.5, "spread_in_decades": 3.7}}, "landing_from_above": {"height_A": 2.18, "nearest_neighbours_A": {"Mo": [2.74, 2.74, 2.81]}, "guest_hirshfeld_moment_muB": 4.19, "guest_bader_charge_e": 0.62, "largest_move_of_a_sheet_atom_A": 0.17, "cell_moment_muB": {"r²SCAN+rVV10": 4.0, "HSE06+rVV10": 4.0, "rev-vdW-DF2": 4.0, "RPBE": 4.0}, "highest_filled_and_lowest_empty_level_from_the_upper_vacuum_eV": {"r²SCAN+rVV10": [-4.6, -3.92], "HSE06+rVV10": [-4.94, -3.79]}}, "top_of_the_path": {"height_A": 1.65, "nearest_neighbours_A": {"Mo": [2.35, 2.68], "Te": [2.65, 2.97]}, "guest_hirshfeld_moment_muB": 3.33, "guest_bader_charge_e": 0.59, "sheet_bonds_opened": ["Mo–Te from 2.76 to 3.85 Å"], "largest_move_of_a_sheet_atom_A": 0.64, "cell_moment_muB": {"r²SCAN+rVV10": 2.0, "HSE06+rVV10": 2.0, "rev-vdW-DF2": 2.0, "RPBE": 2.0}, "highest_filled_and_lowest_empty_level_from_the_upper_vacuum_eV": {"r²SCAN+rVV10": [-4.87, -4.56], "HSE06+rVV10": [-5.17, -4.45]}, "energy_of_bending_the_sheet_alone_eV": 2.17}, "path": {"about": "From above to below, in r²SCAN+rVV10, without the finer mesh. Energies count from the landing from above, and the images' include the smearing's entropy.", "steps": [{"minimum_eV": 0.0, "height_A": 2.18, "nearest_neighbours_A": {"Mo": [2.74, 2.74, 2.81]}}, {"hop": "climbed", "top_eV": 0.82, "images_height_A": [2.18, 1.93, 1.77, 1.74, 1.65, 1.29, 0.91], "images_eV": [0.0, 0.3, 0.79, 0.8, 0.82, 0.55, 0.4], "images_cell_moment_muB": [4.0, 4.0, 2.0, 2.0, 2.0, 2.0, 2.0]}, {"minimum_eV": 0.39, "height_A": 0.87, "nearest_neighbours_A": {"Mo": [2.41, 2.69, 2.93], "Te": [2.63, 2.75, 2.77]}}, {"hop": "climbed", "top_eV": 0.5, "images_height_A": [0.82, 0.47, 0.16, -0.0], "images_eV": [0.41, 0.5, 0.42, 0.42], "images_cell_moment_muB": [2.0, 2.0, 2.0, 2.0]}, {"minimum_eV": 0.42, "height_A": -0.0, "nearest_neighbours_A": {"Mo": [2.34, 2.52, 2.61], "Te": [2.6, 2.6, 2.78, 2.78]}}, {"hop": "a copy of another by symmetry", "top_eV": 0.5, "images_height_A": [0.0, -0.16, -0.47, -0.82], "images_eV": [0.42, 0.42, 0.5, 0.41], "images_cell_moment_muB": [2.0, 2.0, 2.0, 2.0]}, {"minimum_eV": 0.39, "height_A": -0.87, "nearest_neighbours_A": {"Mo": [2.41, 2.69, 2.93], "Te": [2.63, 2.75, 2.77]}}, {"hop": "a copy of another by symmetry", "top_eV": 0.82, "images_height_A": [-0.91, -1.29, -1.65, -1.74, -1.77, -1.93, -2.18], "images_eV": [0.4, 0.55, 0.82, 0.8, 0.79, 0.3, 0.0], "images_cell_moment_muB": [2.0, 2.0, 2.0, 2.0, 2.0, 4.0, 4.0]}, {"minimum_eV": 0.0, "height_A": -2.18, "nearest_neighbours_A": {"Mo": [2.74, 2.74, 2.81]}}], "crosses_this_far_from_the_axis_A": 1.8, "higher_paths_tops_eV": [1.03, 1.14]}, "structures": {"about": "Cartesian positions in Å, from r²SCAN+rVV10, of the guest and of 24 of the sheet's atoms about its way.", "cell": [[15.928, 3.065, 0.0], [-10.619, 12.261, 0.0], [0.0, 0.0, 18.0]], "empty": ["Mo -1.38 0.81 0.00", "Mo -3.51 4.02 0.00", "Te -1.70 2.90 1.77", "Te -1.70 2.90 -1.77", "Mo 3.48 -2.01 0.00", "Mo 1.39 0.79 0.00", "Te 3.36 0.02 1.77", "Te 3.36 0.02 -1.77", "Mo 0.00 4.02 0.00", "Te 1.70 2.88 1.77", "Te 1.70 2.88 -1.77", "Te 0.00 6.09 1.79", "Te 0.00 6.09 -1.79", "Mo 5.24 1.03 0.00", "Mo 3.51 4.01 0.00", "Mo -3.48 -2.01 0.00", "Te -1.66 -2.92 1.77", "Te -1.66 -2.92 -1.77", "Mo -5.23 1.04 0.00", "Te -3.35 0.03 1.77", "Te -3.35 0.03 -1.77", "Mo -0.01 -1.60 0.00", "Te 1.65 -2.91 1.77", "Te 1.65 -2.91 -1.77"], "landing_from_above": ["Cr -0.01 0.22 2.17", "Mo -1.54 0.77 -0.04", "Mo -3.52 4.01 0.00", "Te -1.70 2.88 1.75", "Te -1.70 2.92 -1.78", "Mo 3.53 -2.02 0.00", "Mo 1.55 0.75 -0.03", "Te 3.44 0.00 1.78", "Te 3.46 -0.01 -1.81", "Mo 0.01 4.04 0.00", "Te 1.70 2.87 1.75", "Te 1.71 2.90 -1.77", "Te 0.01 6.10 1.80", "Te 0.01 6.10 -1.79", "Mo 5.27 1.03 0.00", "Mo 3.53 4.01 0.00", "Mo -3.53 -2.02 0.00", "Te -1.68 -2.89 1.77", "Te -1.68 -2.90 -1.77", "Mo -5.27 1.04 0.00", "Te -3.43 0.01 1.77", "Te -3.46 0.00 -1.80", "Mo 0.00 -1.58 0.01", "Te 1.67 -2.89 1.77", "Te 1.67 -2.90 -1.77"], "top_of_the_path": ["Cr -0.54 0.99 1.62", "Mo -1.53 0.33 -0.40", "Mo -3.55 4.05 0.04", "Te -1.78 3.28 2.05", "Te -1.69 2.85 -1.63", "Mo 3.53 -2.03 0.00", "Mo 1.62 0.76 0.05", "Te 3.48 -0.03 1.83", "Te 3.44 -0.01 -1.81", "Mo 0.02 4.07 0.14", "Te 1.74 2.90 1.88", "Te 1.70 2.92 -1.67", "Te 0.04 6.19 1.85", "Te 0.02 6.07 -1.73", "Mo 5.25 1.02 0.01", "Mo 3.52 4.02 0.06", "Mo -3.63 -2.04 -0.08", "Te -1.68 -2.87 1.68", "Te -1.67 -2.87 -1.80", "Mo -5.28 1.06 -0.04", "Te -3.35 0.04 1.60", "Te -3.69 -0.07 -1.98", "Mo 0.15 -1.67 -0.03", "Te 1.72 -2.95 1.80", "Te 1.73 -2.95 -1.82"]}, "run_times": ["relaxation with r²SCAN+rVV10 in our DFT code (3 atoms): 9 s on 8 vCPUs (AMD EPYC).", "starting structures, relaxed by the learned potential PET-MAD-S 1.6 (61 atoms): 36 s on 4 vCPUs (AMD EPYC).", "r²SCAN+rVV10 relaxations in our DFT code, with searches for lower electronic states, 33 runs (61 to 62 atoms): 117 to 2,674 s each on 16 vCPUs (AMD EPYC, AMD EPYC 9755, Intel Xeon).", "a search for resting places and paths, by the learned potential PET-MAD-S 1.6 (62 atoms): 1,084 s on 8 vCPUs (Intel Xeon).", "r²SCAN+rVV10 climbing elastic band in our DFT code, with a search for lower electronic states at its top, 11 runs (62 atoms): 1,417 to 7,626 s each on 16 vCPUs (AMD EPYC, Intel Xeon, Intel Xeon 6975P-C).", "single points in our DFT code, with searches for lower electronic states, by r²SCAN+rVV10, rev-vdW-DF2, RPBE, 5 runs (1 to 62 atoms): 35 to 2,582 s each on 16 vCPUs (AMD EPYC, Intel Xeon, Intel Xeon 6975P-C).", "HSE06+rVV10 single point in our DFT code, started from r²SCAN+rVV10's, with searches for lower electronic states, 2 runs (62 atoms): 63 to 116 s each on one H100.", "single points in our DFT code, with searches for lower electronic states, by r²SCAN+rVV10 (61 atoms): 320 s on 16 vCPUs (AMD EPYC).", "HSE06+rVV10 single point in our DFT code, started from r²SCAN+rVV10's, with searches for lower electronic states, 2 runs (1 to 61 atoms): 17 to 52 s each on one H200.", "r²SCAN+rVV10 relaxation of the solid metal in our DFT code (2 atoms): 10 s on 8 vCPUs (AMD EPYC)."]}